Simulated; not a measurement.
{"film": "amorphous Ga–Zn oxide (Ga:Zn = 5:1)", "defect": "an oxygen vacancy", "method": "Plane-wave PAW DFT in VASP 6.6.1, with the potentials In_d, Ga_d_GW, Zn, O and H, at 450 eV, in a periodic amorphous cell of about 72 metal atoms, made self-consistent at the one k-point (¼, ¼, ¼). Each run begins with a rough one in PBEsol, which in a charged cell gives a BRMIX warning, as it starts from neutral atoms. Every run is a single point at a structure that r²SCAN relaxed in our DFT code, in a cell that a learned potential had quenched. A defect's structure is a minimum from a search about one site. It needn't be the lowest there, nor its charge the stable one. The cell has one defect for about 100 O, and a uniform background cancels any charge. Its O are matched to the perfect film's by the least movement, which also names any vacant site, and a distance from the defect is from the nearest of that site and its H. r²SCAN and LAK are meta-GGAs, and HSE06 is a screened hybrid. A shift is a core electron's binding energy, as XPS sees it, less its element's mean in the perfect cell. An initial-state shift has no hole, and is that of the depth of r²SCAN's 1s level, for the metals too. A shift with the hole comes from the cost in total energy of taking an electron from one atom's O 1s, In 3d, Ga 2p or Zn 2p shell and out of the cell, while the valence electrons relax, without spin, and the atoms and the other core electrons are held. That cost less the 1s level's depth is set against its mean over eight O, or two atoms of that metal, drawn at random from the perfect cell, and the difference is added to the initial-state shift. A defect's cell is aligned with the perfect one on the levels of the half of the atoms that lie furthest from the defect. The atoms described are any hydroxyl's O, the nearest metal to any H on metal and, where electrons are trapped, the nearby metal or pair of metals whose spheres gain most s electrons in r²SCAN. Beside an H, those must also match the metals that hold the electrons in our DFT code. If that leaves no O or no metal, the most changed one is added, which is that within 4 Å whose 1s level the defect moves most, up or down. In, Ga and Zn count as bonded to O within 2.65, 2.35 and 2.5 Å, and to H within 2.45, 2.2 and 2.25, and H to O within 1.3.", "film's_making": "The film is modelled by 8 cubic, periodic and stoichiometric cells of 174 atoms, with no surface and no hydrogen of their own. A learned potential cooled each from a melt, at 10 K/ps from 1,900 to 700 K, at no pressure. r²SCAN relaxed the cells to zero pressure, though a cube keeps a shear stress of about 1 GPa, and aged them: it put a vacancy (neutral, and +2) or a proton at each O, or a hydride beside each metal atom, relaxed, undid that and relaxed again, and kept any form that was over 0.04 eV lower with no O–O or metal–metal bond. A wider search can still find lower ones. A sputtered or ALD film isn't made so, and its structure may differ.", "known_errors": "An initial-state shift can have the wrong sign beside a defect: in our first 450 or so defects, r²SCAN's hole added 0.4 to 1.0 eV at a hydroxyl, and took 0.3 to 1.0 eV from a metal with trapped electrons, 0.2 ± 0.1 from a hydride's metal and 0.1 ± 0.2 from an O beside a vacancy. Beside a charged defect that was alone, with no free carriers, the shifts would be roughly 0.2 eV higher for each positive charge and lower for each negative one, which can be 100% of them, and that isn't added. The few drawn atoms leave the zero of the shifts with a hole unsure by about 0.04 eV, or 8% of a shift of 0.5 eV. In five defects' cells, a cutoff of 600 eV or four k-points moved r²SCAN's shifts by at most 0.01 eV, or 2% of their mean size. Between gases, such shifts were within about 5% of those of PySCF with all electrons, though each metal had only two or three gases. No larger cell was tried, and no second code has repeated a film.", "lab_check": "Against hydroxyls' measured O 1s shifts in eight crystalline hydroxides and oxyhydroxides, r²SCAN's were 14% (0.16 eV) off on average, mostly too small, which passes our bar of 25%. LAK's and HSE06's were 12% off. In amorphous InGaZnO₄, ZnGa₂O₄ and ZnAl₂O₄, seven separations of O 1s from a metal's line, less the same in that metal's own oxide, were 92% (0.23 eV) off in r²SCAN, which misses that bar, though the sources themselves scatter by 0.1 to 0.3 eV. The shifts of metal–metal bonds in GaSe and InSe had the right sign and were 33% too small, but are too few for a test. No shift at a vacancy or a hydride was checked.", "series": "XPS shifts: oxygen vacancies in amorphous Ga–Zn oxide (Ga:Zn = 5:1)", "cell": {"name": "cell 1, site 122", "atoms_with_no_defect": "Ga60 Zn12 O102", "side_Å": 12.77, "film's_density_g/cm³": 5.2}, "charge": "0", "metals_about_the_vacant_site_in_the_perfect_film": "Ga2Zn2", "atoms_within_4_Å_of_the_defect_or_described_below,_by_their_numbers_in_this_cell,_xyz_in_Å": "the vacant site: 0.00 0.00 0.00; Ga 26: -1.40 -0.09 -0.62; Ga 0: 0.28 -0.90 1.47; Zn 64: 0.86 2.35 0.35; Zn 61: 0.92 -0.02 -2.47; O 134: 1.70 1.48 -1.39; O 90: -1.91 1.66 -0.97; O 141: -1.13 -0.54 -2.44; O 111: -1.43 -0.63 2.40; O 158: 2.75 -0.30 0.98; O 77: -0.46 2.34 1.85; O 143: -2.93 -1.18 -0.16; O 97: 1.84 -1.66 -2.06; O 138: 1.03 -0.11 3.14; Ga 14: -1.64 1.18 2.63; O 116: 0.82 -2.50 2.37; Zn 71: 3.39 1.01 -0.41; Ga 39: -2.82 -1.55 1.65; O 102: 2.46 2.26 1.50; O 130: 0.06 3.60 -0.84; Ga 7: 2.65 0.72 2.60; O 160: 0.50 -3.81 0.15; Ga 15: -1.17 3.01 -2.17; Ga 22: 1.44 -3.40 -1.47", "atoms": [{"line": "O 1s of atom 158", "is": "the most changed O within 4 Å", "neighbours_(and_how_many_O_each_metal_has)": "Ga at 1.91 Å (5 O), Ga at 1.92 Å (5 O), Zn at 2.02 Å (5 O)", "from_the_defect_Å": 2.94, "in_the_perfect_film": "Ga at 1.95 Å (5 O), Ga at 1.97 Å (5 O), Ga at 2.09 Å (5 O), Zn at 2.21 Å (5 O)", "moved_from_there_Å": 0.24, "initial-state_shift_in_r²SCAN_eV": -0.2, "of_which_the_change_from_the_perfect_film_eV": -0.3, "shift_with_the_hole_eV": {"r²SCAN": -0.52, "LAK": -0.52, "HSE06": -0.54}}, {"line": "Ga 2p of atom 0", "is": "a metal with a share of the trapped electrons", "neighbours": "O at 1.91, 1.96 and 1.99 Å; nearest metal Ga at 2.80 Å", "from_the_defect_Å": 1.75, "in_the_perfect_film": "O at 1.87, 1.89, 1.96, 1.98 and 2.09 Å; nearest metal Ga at 2.88 Å", "moved_from_there_Å": 0.31, "s_electrons_gained_in_r²SCAN": 0.12, "initial-state_shift_in_r²SCAN_eV": 0.65, "of_which_the_change_from_the_perfect_film_eV": 0.11, "shift_with_the_hole_eV": {"r²SCAN": 0.04, "LAK": 0.1, "HSE06": 0.06}}, {"line": "Ga 2p of atom 26", "is": "a metal with a share of the trapped electrons", "neighbours": "O at 1.86, 1.90 and 1.93 Å; nearest metal Ga at 2.80 Å", "from_the_defect_Å": 1.54, "in_the_perfect_film": "O at 1.81, 1.86, 1.87 and 1.87 Å; nearest metal Zn at 2.97 Å", "moved_from_there_Å": 0.36, "s_electrons_gained_in_r²SCAN": 0.06, "initial-state_shift_in_r²SCAN_eV": 0.58, "of_which_the_change_from_the_perfect_film_eV": 0.29, "shift_with_the_hole_eV": {"r²SCAN": 0.0, "LAK": 0.02, "HSE06": 0.02}}], "other_atoms_within_4_Å": {"columns": "the atom (and its neighbours), its distance from the defect in Å, its initial-state shift in r²SCAN, and the change in that from the perfect film, in eV", "rows": ["Zn 64 (4 O, was 5 O) 2.53 0.39 0.36", "Zn 61 (4 O, was 5 O) 2.63 0.17 0.17", "O 134 (GaZn3) 2.65 0.38 0.29", "O 90 (Ga2Zn) 2.71 -0.07 0.01", "O 141 (Ga3Zn) 2.75 0.74 0.01", "O 111 (Ga3) 2.87 0.35 0.01", "O 77 (Ga2Zn) 3.02 0.27 0.07", "O 143 (Ga3) 3.16 0.60 -0.22", "O 97 (Ga2Zn) 3.22 -0.17 0.00", "O 138 (Ga4) 3.31 0.23 -0.08", "Ga 14 (4 O) 3.32 0.24 0.04", "O 116 (Ga3) 3.54 0.07 -0.05", "Zn 71 (5 O) 3.56 0.00 -0.10", "Ga 39 (4 O) 3.61 0.30 -0.01", "O 102 (Ga2Zn2) 3.67 0.26 -0.12", "O 130 (Ga2Zn) 3.70 -0.65 0.08", "Ga 7 (5 O) 3.79 -0.22 -0.17", "O 160 (Ga3) 3.84 0.04 -0.11", "Ga 15 (5 O) 3.90 -0.19 0.04", "Ga 22 (5 O) 3.97 -0.04 -0.06"]}, "initial-state_shifts_in_r²SCAN_of_the_cell's_101_O": {"mean_change_from_the_perfect_film_of_the_13_within_4_Å_eV": -0.03, "greatest_eV": {"here": 0.93, "at_the_same_sites_in_the_perfect_film": 0.94}, "number_over_+0.8_eV": {"here": 3, "at_the_same_sites_in_the_perfect_film": 3}}, "mean_seconds_for_one_hole_on_16_vCPUs,_with_the_last_two_starting_from_r²SCAN's_orbitals": {"the start in PBEsol": 304, "r²SCAN": 365, "LAK": 411, "HSE06": 3202}, "run_times": ["r²SCAN ground state, with core levels and field gradients, in VASP, 2 runs (173 to 174 atoms): 551 to 764 s each on 16 vCPUs (AMD EPYC, Intel Xeon).", "single points with a core hole in r²SCAN, then LAK, then HSE06, in VASP, 3 runs (173 atoms): 3,106 to 5,019 s each on 16 vCPUs (AMD EPYC).", "LAK ground state, with core levels and field gradients, in VASP (173 atoms): 542 s on 16 vCPUs (Intel Xeon).", "HSE06 ground state, with core levels and field gradients, in VASP (173 atoms): 2,505 s on 16 vCPUs (AMD EPYC)."]}